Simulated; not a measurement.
{"formula": "Zn3BeSe4", "space_group": "P-43m", "property": "Seebeck coefficient against doping and temperature", "of": {"carriers": "holes"}, "method": {"name": "Boltzmann equation at a constant relaxation time, on r²SCAN's bands with spin–orbit coupling", "program": "The DFT code and BoltzTraP2 26.3.1", "known_error": "In our only tests with gaps over 1 eV in r²SCAN, on three oxides and TiCoSb, whose gaps reach 2.2 eV, it fell short of all 14 measured coefficients, typically by a third."}, "notes": ["BoltzTraP2 interpolated the bands from 91 k-points that symmetry leaves distinct, and misses further points near the edges by about 1 meV.", "Each mass is that of one parabolic band with as many holes and the same conductivity or Seebeck coefficient.", "While one sign of carrier conducts, the coefficient depends on how the relaxation time changes with energy, and not on its length. The second set of values has scattering in proportion to the density of states, which in doped crystals missed measurements by more, nearly always falling short, and sometimes had the wrong sign.", "Doping only moves the Fermi level in the static crystal's bands, which is crude at 10²¹ per cm³. Phonon drag and polarons are left out, and whether the crystal can be so doped or so heated isn't calculated.", "The remaining notes are on the crystal's structure and ground state.", "The gap in r²SCAN is typically 20 to 30% too narrow, by our tests."], "caution": "Some of these results are doubtful; see the notes after them.", "structure": {"cell": {"a": 5.54}, "sites": [["Zn", "3c", 0, 0.5, 0.5], ["Be", "1a", 0, 0, 0], ["Se", "4e", 0.2367, 0.2367, 0.2367]], "relaxed_in": "r²SCAN", "starting_structure": "a calculated one, made by putting other elements into a structure from the Materials Project or the Crystallography Open Database and relaxing it with the learned potential PET-OMat"}, "values": {"net_doping_per_cm3": [1e+18, 1e+19, 1e+20, 1e+21], "seebeck_coefficient_microvolt_per_K": {"300 K": [521, 325, 148, 50], "600 K": [625, 428, 238, 98], "900 K": [692, 494, 301, 140]}, "seebeck_coefficient_with_scattering_by_density_of_states_microvolt_per_K": {"300 K": [463, 269, 100, 22], "600 K": [558, 361, 175, 48], "900 K": [617, 419, 227, 76]}, "conductivity_over_relaxation_time_1e18_per_ohm_m_s": {"300 K": [0.036, 0.36, 3.5, 31], "600 K": [0.034, 0.34, 3.3, 30], "900 K": [0.032, 0.32, 3.2, 30]}, "fermi_level_below_the_valence_band_top_eV": {"300 K": [-0.09, -0.03, 0.05, 0.24], "600 K": [-0.24, -0.12, 0.01, 0.23], "900 K": [-0.42, -0.24, -0.05, 0.21]}, "conductivity_mass_in_electron_masses": {"300 K": [0.78, 0.78, 0.81, 0.92], "600 K": [0.84, 0.84, 0.85, 0.93], "900 K": [0.88, 0.88, 0.89, 0.95]}, "seebeck_mass_in_electron_masses": {"300 K": [1.2, 1.2, 1.3, 1.7], "600 K": [1.4, 1.4, 1.4, 1.8], "900 K": [1.6, 1.6, 1.6, 1.9]}, "highest_power_factor_over_relaxation_time_1e10_W_per_m_K2_s": {"300 K": 7.9, "600 K": 29, "900 K": 59}, "doping_at_that_power_factor_per_cm3": {"300 K": 2e+20, "600 K": 1e+21, "900 K": 1e+21}, "seebeck_coefficient_at_that_power_factor_microvolt_per_K": {"300 K": 110, "600 K": 98, "900 K": 140}, "with_a_coefficient_of_at_least_100_microvolt_per_K": {"highest_power_factor_over_relaxation_time_1e10_W_per_m_K2_s": {"600 K": 29}, "doping_at_that_power_factor_per_cm3": {"600 K": 9e+20}, "seebeck_coefficient_at_that_power_factor_microvolt_per_K": {"600 K": 101}}, "gap_of_these_bands_eV": 2.35}, "ground_state": {"method": "r²SCAN", "program": "dft", "energy_above_hull_meV_per_atom": 17, "magnetic_order": "none"}, "notes_on_the_results": {"notes": ["The bands have a gap of 2.35 eV, against a gap of 2.48 eV without spin–orbit coupling.", "Within 0.3 eV of their top, the valence bands have maxima at Γ (one valley, shared by 2 bands).", "The highest power factor is sought among the dopings of 10¹⁷ to 10²¹ per cm³ that give the coefficient the carriers' own sign, and leave the Fermi level within 0.5 eV of the gap. At 600 and 900 K it is still rising at one of those limits. At 600 K its coefficient is under 100 μV/K in size, so the carriers' own conduction of heat would leave a poor thermoelectric."]}, "run_times": {"this_property": ["r²SCAN+SOC single point with band energies, 2 runs (8 atoms, 54 k-points): 12 s (bands at 2 k-points) and 21 s (bands at 19 k-points) on 4 vCPUs (AMD EPYC).", "r²SCAN+SOC single point with band energies, 2 runs (8 atoms, 54 k-points): 11 s (bands at 39 k-points) and 15 s (bands at 59 k-points) on 16 vCPUs (AMD EPYC).", "BoltzTraP2, band interpolation and Boltzmann transport (8 atoms, 18 bands, 91 irreducible k-points): 8 s on 4 vCPUs (AMD EPYC).", "BoltzTraP2, band interpolation and search for valleys (8 atoms, 18 bands, 91 irreducible k-points): 7 s on 4 vCPUs (AMD EPYC).", "Together these used 10 vCPU-minutes."]}}